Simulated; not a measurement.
{"formula": "Ba2Au6SnSb", "space_group": "C2/m", "property": "electric field gradients and quadrupole couplings", "method": {"name": "r²SCAN", "program": "dft", "known_error": "These runs use's own PAW data, which differ from the ground state's."}, "notes": ["The gradients are for atoms at rest. Vzz is the tensor's principal value of largest size. A coupling is the size of eQVzz/h, for the isotope's tabulated quadrupole moment Q (Stone, IAEA, INDC(NDS)-0833, 2021). A site's number counts its element's sites in the structure's order.", "Spin–orbit coupling is left out, which can move the gradients at and beside Au, Sn and Sb. In our tests it moved some heavy elements' by next to nothing, and Bi's in Bi₂Se₃ by over half."], "caution": "Some of these results are doubtful; see the notes after them.", "values": {"sites": {"Ba": {"Vzz_1e21_V_per_m2": 1.07, "asymmetry": 0.13, "isotope": "137Ba", "quadrupole_coupling_size_MHz": 6.13, "highest_NQR_line_MHz": 3.07}, "Au1": {"Vzz_1e21_V_per_m2": -19.6, "asymmetry": 0.33, "Vzz_axis": "at 32° to its shortest bond (to Sn)", "isotope": "197Au", "quadrupole_coupling_size_MHz": 259, "highest_NQR_line_MHz": 132}, "Au2": {"Vzz_1e21_V_per_m2": -13.7, "asymmetry": 0.22, "Vzz_axis": "at 31° to its shortest bond (to Sn)", "isotope": "197Au", "quadrupole_coupling_size_MHz": 181, "highest_NQR_line_MHz": 91.4}, "Sn": {"Vzz_1e21_V_per_m2": -6.88, "asymmetry": 0.87}, "Sb": {"Vzz_1e21_V_per_m2": 22.6, "asymmetry": 0.6, "isotope": "121Sb", "quadrupole_coupling_size_MHz": 296, "highest_NQR_line_MHz": 83.8}}}, "structure": {"cell": {"a": 13.634, "b": 5.712, "c": 9.476, "beta": 133.52}, "sites": [["Ba", "4i", 0.2449, 0, 0.708], ["Au", "4i", 0.2495, 0, 0.0963], ["Au", "8j", 0.0047, 0.2521, 0.7604], ["Sn", "2a", 0, 0, 0], ["Sb", "2d", 0, 0.5, 0.5]], "relaxed_in": "r²SCAN", "starting_structure": "a calculated one from the Alexandria database"}, "ground_state": {"method": "r²SCAN", "program": "dft", "energy_above_hull_meV_per_atom": 115, "magnetic_order": "none"}, "notes_on_the_results": {"notes": ["By Löwdin's projections in the DFT code, Au1's d orbitals hold 9.74 electrons, and dxy + dx²−y² − (dxz + dyz)/2 − dz² is +0.04, with z along the axis of Vzz; Au2's d orbitals hold 9.71 electrons, and dxy + dx²−y² − (dxz + dyz)/2 − dz² is +0.06, with z along the axis of Vzz. These counts move charge from anions to cations, so they compare only between sites with like neighbours, and to about 0.03 electron. A positive imbalance makes Vzz more positive, but uneven p orbitals, which aren't counted, often outweigh it.", "The gradient at Au1 and Au2 is less sure than the known error says. Those of linear gold(I) were 11 to 38% too small, and those of square-planar gold(III) up to 1.9 mm/s off, most of all where the measured one is near zero.", "At Ba, Sn and Sb, a coarser mesh of k-points may change the gradient by up to a quarter, or by 0.04 × 10²¹ V/m² where it is small.", "Where the asymmetry is near 1, Vzz's sign and axis say little."]}, "run_times": {"this_property": ["r²SCAN single point with electric field gradients (10 atoms, 1,440 k-points): 2.1 min on 16 vCPUs (Intel Xeon).", "r²SCAN single point with electric field gradients on a coarser k-mesh as a check (10 atoms, 768 k-points): 51 s on 16 vCPUs (Intel Xeon).", "r²SCAN single point (10 atoms, 360 k-points): 27 s on 16 vCPUs (Intel Xeon).", "Together these used 54 vCPU-minutes."]}}